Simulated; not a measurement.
{"material": "amorphous Hf₅₇Ti₂₃Y₂₀ oxide", "family": "amorphous high-κ oxides", "design": {"base": "Hf", "second": "Ti", "second_percent": 23, "third": "Y", "third_percent": 20, "fourth": null, "fourth_percent": 0, "nitrogen": 0}, "nominal_atomic_percent": {"Hf": 19.66, "O": 65.52, "Ti": 7.93, "Y": 6.9}, "method": "One cell of this glass, which learned potentials quenched from the melt and DFT then relaxed. One cell's values scatter about the glass's. Springs kept the hot anions from pairing. So fast a quench leaves more disorder than a real glass has, and the composition may really crystallise or unmix. VASP then calculated the cells in r²SCAN+rVV10 at one k-point, without spin. A cell counts as relaxed if no force is over 0.15 eV/Å. A learned potential proposes how the ions follow a strain or a field, and directions in which it slides are pinned. That can leave one cell's modulus a fifth too high. The moduli are Voigt's averages, an upper bound. Neighbours are counted within 1.32 times the cation's usual distance to its three nearest anions, and their means are over the cations. The mean bond length averages each kind of bond's median. The formation energy is from the elements' crystals and molecules, whose runs had their own cutoff and k-meshes, with no correction. The electrons' responses are plain r²SCAN's. The spectrum is of independent electrons on a finer mesh, with the empty bands raised by HSE06's shift. Tauc's line is fitted where α is 30,000 to 200,000 per cm, and no gap is given where it ends well below the cells' lowest transitions. The index is at 633 nm, from ε∞ in a finite field, with that spectrum's dispersion.", "check_against_measurements": {"summary": "Against measurements on dense films and bulk glasses of oxides and oxynitrides, this method's mean error, and its root-mean-square error in a change, were: density 1% low and 5% (45 cases); Young's modulus 18% low and 21% (29 cases); index 1% high and 3% (34 cases); dielectric constant κ 3% low and 37% (76 cases); Tauc gap 13% low and 23% (31 cases, and 1 with no value). Over amorphous materials of all sorts, they were 1% high and 2% for 50 bond lengths, and 1% high and 13% for 53 coordination numbers. No formation energy or thermal conductivity was compared.", "properties": {"density": {"bar": "met", "least_change_taken_as_resolved": "12%"}, "Young's modulus": {"bar": "missed, with an error in a change of 21% (23% among films), against a bar of 11% and 64% for predicting no change", "least_change_taken_as_resolved": "26%"}, "refractive index": {"bar": "missed, with an error in a change of 4.1% among films, against a bar of 3.5% and 19% for predicting no change", "least_change_taken_as_resolved": "7%"}, "dielectric constant κ": {"bar": "missed, with an error in a change of 37% (45% among films), against a bar of 15% and 90% for predicting no change", "least_change_taken_as_resolved": "57%"}, "Tauc gap": {"bar": "missed, with an error in a change of 23%, against a bar of 9% and 39% for predicting no change", "least_change_taken_as_resolved": "26%"}, "mean bond length": {"bar": "missed, with an error in a change of 2.7% among films, against a bar of 2% and 22% for predicting no change", "least_change_taken_as_resolved": "4%"}, "mean coordination number": {"bar": "missed, with an error in a change of 13% (15% among films), against a bar of 10% and 69% for predicting no change", "least_change_taken_as_resolved": "17%"}}}, "atoms_in_the_cell": {"Hf": 20, "O": 68, "Ti": 8, "Y": 8}, "density_g_per_cm3": 7.099, "youngs_modulus_gpa": 133.326, "mean_coordination": 6.139, "mean_bond_length_angstrom": 2.123, "formation_energy_ev_per_atom": -3.667, "static_dielectric_constant": 17.775, "refractive_index": 2.078, "tauc_gap_ev": 4.473, "bulk_modulus_gpa": 123.43, "shear_modulus_gpa": 50.504, "electronic_dielectric_constant": 4.171, "hse06_gap_between_levels_at_gamma_ev": 4.251, "failures": [], "structure_from_the_learned_potential": {"cubic_cell_side_angstrom": 11.064, "positions_angstrom": {"Hf": [[10.023, 4.782, 10.185], [3.316, 9.363, 0.205], [0.419, 2.142, 9.182], [4.122, 5.933, 6.196], [3.414, 8.443, 8.191], [8.276, 10.892, 1.083], [7.679, 5.204, 1.422], [0.106, 8.99, 2.619], [3.722, 9.163, 4.913], [10.488, 2.403, 1.414], [4.406, 1.418, 5.043], [1.753, 6.014, 3.938], [9.738, 4.438, 4.386], [4.575, 4.206, 2.795], [7.686, 2.378, 8.947], [6.864, 4.219, 5.857], [0.583, 9.765, 5.7], [1.646, 2.795, 5.792], [5.599, 7.864, 1.835], [1.916, 0.593, 3.239]], "O": [[7.988, 9.838, 10.387], [9.59, 2.966, 9.051], [10.073, 0.687, 0.313], [8.315, 1.079, 7.518], [7.377, 7.251, 1.092], [10.781, 3.138, 3.222], [8.229, 7.658, 8.031], [4.701, 1.152, 10.66], [3.713, 10.974, 3.943], [9.789, 9.313, 1.116], [0.191, 5.365, 8.644], [10.837, 8.558, 7.041], [6.149, 6.079, 6.816], [8.066, 3.092, 4.48], [2.581, 5.001, 10.043], [5.38, 8.694, 3.67], [3.181, 7.143, 4.672], [2.752, 5.035, 2.513], [8.837, 1.458, 2.424], [7.426, 1.282, 10.674], [3.122, 0.02, 1.415], [11.032, 11.062, 2.984], [7.539, 0.465, 4.641], [10.638, 6.383, 0.094], [2.555, 7.91, 9.976], [7.172, 3.923, 7.812], [9.171, 3.848, 0.815], [8.541, 5.29, 5.81], [1.799, 9.47, 3.917], [6.468, 0.796, 1.828], [1.601, 3.199, 7.893], [1.474, 1.894, 1.639], [10.714, 3.042, 5.758], [3.618, 7.703, 1.356], [1.113, 0.8, 5.188], [5.366, 9.369, 0.527], [4.68, 8.086, 6.464], [0.335, 3.322, 10.816], [10.461, 8.884, 9.66], [8.721, 5.489, 2.994], [4.217, 4.542, 7.826], [5.405, 10.633, 5.637], [5.891, 1.193, 8.325], [2.296, 1.681, 9.958], [2.789, 2.364, 4.069], [8.068, 5.565, 10.253], [7.561, 8.485, 5.495], [5.6, 5.731, 1.99], [5.171, 4.811, 4.758], [3.312, 1.795, 6.659], [10.009, 10.812, 6.123], [2.662, 6.635, 7.539], [2.417, 4.703, 5.517], [6.908, 9.919, 7.691], [11.024, 5.901, 4.851], [2.499, 9.478, 6.594], [0.009, 0.203, 9.053], [6.704, 3.415, 1.864], [10.406, 8.649, 4.406], [4.174, 2.968, 1.195], [6.036, 3.426, 10.08], [6.042, 2.235, 6.076], [5.374, 2.438, 3.629], [1.262, 9.476, 0.733], [0.952, 7.154, 2.471], [3.816, 10.038, 9.363], [7.665, 9.631, 2.678], [5.471, 7.766, 8.83]], "Ti": [[1.949, 5.104, 8.416], [6.923, 9.709, 4.282], [6.61, 8.071, 7.29], [10.981, 10.16, 10.732], [5.918, 2.208, 0.466], [6.718, 0.599, 6.712], [2.991, 1.64, 0.587], [7.126, 1.909, 3.177]], "Y": [[6.074, 5.428, 8.974], [5.976, 10.453, 9.721], [9.862, 1.261, 4.633], [1.852, 6.456, 0.499], [4.017, 2.443, 8.617], [9.515, 7.273, 5.942], [8.848, 7.761, 10.6], [9.359, 9.999, 8.026]]}}, "structure_relaxed_by_dft": {"cubic_cell_side_angstrom": 11.04, "positions_angstrom": {"Hf": [[9.989, 4.758, 10.171], [3.317, 9.329, 0.21], [0.414, 2.129, 9.177], [4.109, 5.922, 6.175], [3.394, 8.429, 8.172], [8.267, 10.881, 1.063], [7.671, 5.208, 1.421], [0.114, 8.963, 2.607], [3.706, 9.141, 4.904], [10.477, 2.396, 1.425], [4.395, 1.418, 5.038], [1.752, 5.98, 3.922], [9.723, 4.429, 4.404], [4.584, 4.196, 2.784], [7.662, 2.372, 8.924], [6.846, 4.213, 5.85], [0.567, 9.745, 5.678], [1.636, 2.78, 5.793], [5.612, 7.861, 1.838], [1.912, 0.596, 3.229]], "O": [[7.996, 9.828, 10.33], [9.571, 2.961, 9.039], [10.066, 0.704, 0.287], [8.297, 1.074, 7.502], [7.382, 7.246, 1.086], [10.775, 3.144, 3.231], [8.206, 7.643, 8.024], [4.688, 1.149, 10.62], [3.7, 10.949, 3.942], [9.768, 9.313, 1.11], [0.179, 5.358, 8.623], [10.822, 8.536, 7.033], [6.137, 6.072, 6.786], [8.05, 3.085, 4.471], [2.593, 4.965, 10.002], [5.361, 8.67, 3.676], [3.151, 7.134, 4.66], [2.761, 5.013, 2.493], [8.819, 1.45, 2.411], [7.412, 1.269, 10.643], [3.117, 0.01, 1.423], [10.999, 0.008, 2.98], [7.517, 0.467, 4.629], [10.609, 6.367, 0.1], [2.545, 7.883, 9.963], [7.167, 3.925, 7.796], [9.147, 3.835, 0.828], [8.526, 5.276, 5.821], [1.791, 9.458, 3.887], [6.451, 0.804, 1.815], [1.592, 3.18, 7.884], [1.48, 1.888, 1.634], [10.674, 3.035, 5.772], [3.63, 7.68, 1.36], [1.094, 0.803, 5.184], [5.368, 9.356, 0.523], [4.663, 8.068, 6.452], [0.338, 3.327, 10.806], [10.459, 8.853, 9.634], [8.695, 5.484, 3.01], [4.222, 4.528, 7.777], [5.391, 10.608, 5.622], [5.881, 1.209, 8.298], [2.279, 1.662, 9.94], [2.781, 2.36, 4.067], [8.047, 5.545, 10.228], [7.536, 8.466, 5.483], [5.603, 5.731, 1.978], [5.154, 4.8, 4.733], [3.296, 1.781, 6.652], [9.957, 10.766, 6.103], [2.656, 6.62, 7.521], [2.408, 4.686, 5.511], [6.883, 9.898, 7.668], [11.002, 5.9, 4.85], [2.49, 9.468, 6.575], [0.007, 0.195, 9.011], [6.686, 3.417, 1.867], [10.374, 8.628, 4.389], [4.18, 2.943, 1.199], [6.032, 3.422, 10.064], [6.027, 2.24, 6.061], [5.364, 2.43, 3.618], [1.263, 9.456, 0.742], [0.955, 7.129, 2.462], [3.799, 10.017, 9.348], [7.62, 9.605, 2.65], [5.442, 7.749, 8.815]], "Ti": [[1.928, 5.094, 8.383], [6.9, 9.691, 4.271], [6.588, 8.045, 7.272], [10.968, 10.131, 10.702], [5.906, 2.197, 0.47], [6.702, 0.593, 6.691], [2.991, 1.627, 0.583], [7.115, 1.93, 3.165]], "Y": [[6.06, 5.42, 8.96], [5.961, 10.436, 9.69], [9.822, 1.259, 4.635], [1.858, 6.412, 0.503], [3.995, 2.445, 8.607], [9.492, 7.26, 5.928], [8.833, 7.733, 10.556], [9.321, 9.974, 8.021]]}}, "run_times": ["melt and quench on the learned potential PET-MAD-S 1.6 (with VASP's single points, to correct its pressure), 6 runs (96 to 104 atoms): 6,778 to 9,038 s each on 4 vCPUs (AMD EPYC).", "r²SCAN+rVV10 relaxation in VASP, 6 runs (96 to 104 atoms): 339 to 1,232 s each on 16 vCPUs (AMD EPYC, Intel Xeon).", "r²SCAN response to a field in VASP, 4 runs (96 to 104 atoms): 1,534 to 3,115 s each on 16 vCPUs (AMD EPYC).", "r²SCAN+rVV10 force constants in VASP, 4 runs (96 to 104 atoms): 428 to 1,932 s each on 16 vCPUs (AMD EPYC).", "r²SCAN+rVV10 elastic constants in VASP, 6 runs (96 to 104 atoms): 1,104 to 7,277 s each on 16 vCPUs (AMD EPYC).", "HSE06 levels in VASP, 4 runs (96 to 104 atoms): 208 to 398 s each on 16 vCPUs (AMD EPYC, Intel Xeon).", "r²SCAN optical spectrum in VASP, 4 runs (96 to 104 atoms): 723 to 995 s each on 16 vCPUs (AMD EPYC, Intel Xeon)."]}